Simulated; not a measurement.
{"series": "CHCHCCHO* → CHCHCCO* + H*, on the clean faces of conductors", "what_changes": "the face", "about": "These values are gathered from the members' own records, and the series may have further members that aren't given here. A pair of members is compared in the methods that have both. The methods disagree on it if two put it in opposite orders, each by more than any stated margin, and it's otherwise too close to tell if one is within that margin. Signs are counted likewise. A percentage is null where the mean size is within the margin. Agreement between methods doesn't show that they're right.", "quantities": [{"quantity": "the reaction's energy, in eV", "methods_and_checks": ["Plane-wave PAW DFT. rev-vdW-DF2 made the structures and vibrations, from starts that learned potentials proposed, and r²SCAN+rVV10, optB88-vdW and RPBE are single points on those structures. optB88-vdW is close kin to rev-vdW-DF2, so their agreement shows little, and RPBE has no dispersion, so it binds large fragments too weakly. A star marks what is adsorbed. Each fragment is alone in its cell on a clean face, where a film that grows is crowded and rough. Energies are electronic, with no zero-point energy unless they say so. Against 9 binding energies of H, O and small molecules on Ru, Rh and Ir, derived from measurements, the mean absolute error was 0.33 eV (29% of the mean size) in rev-vdW-DF2, 0.49 (43%) in r²SCAN+rVV10, 0.33 (29%) in optB88-vdW and 0.29 (25%) in RPBE. In rev-vdW-DF2, all of them were too strong. RPBE's error is mostly that of NH₃ and two alkanes, which it binds too weakly or not at all. In rev-vdW-DF2, 7 differences between them of over 0.2 eV (0.61 on average) were 25% off, and 100% had the right sign. So rev-vdW-DF2 missed our pass mark (0.2 eV and 25%, with differences under 50% off and 85% right in sign). Trends between faces are barely tested. No measured case had a halogen, a precursor or a large ligand, or was on Mo or a compound."], "members": [{"member": "Cu(111)", "rev-vdW-DF2": 0.37, "r²SCAN+rVV10": 0.37, "optB88-vdW": 0.4, "RPBE": 0.22}, {"member": "Ir(100)", "rev-vdW-DF2": 0.07, "r²SCAN+rVV10": 0.16, "optB88-vdW": 0.1, "RPBE": -0.14}, {"member": "Ir(111)", "rev-vdW-DF2": -0.08, "r²SCAN+rVV10": -0.01, "optB88-vdW": -0.07, "RPBE": -0.23}, {"member": "Rh(100)", "rev-vdW-DF2": 0.18, "r²SCAN+rVV10": 0.26, "optB88-vdW": 0.23, "RPBE": 0.0}, {"member": "Ru(10-15)", "rev-vdW-DF2": -0.09, "r²SCAN+rVV10": -0.12, "optB88-vdW": 0.02, "RPBE": -0.09}], "agreement": {"margin": 0.05, "all methods but RPBE": {"on_each_member's_sign": {"agree": 3, "disagree": 0, "too_close_to_tell": 2}, "on_each_pair's_order": {"agree": 9, "disagree": 1}}, "all methods": {"on_each_member's_sign": {"agree": 1, "disagree": 1, "too_close_to_tell": 3}, "on_each_pair's_order": {"agree": 8, "disagree": 1, "too_close_to_tell": 1}}, "r²SCAN+rVV10 against rev-vdW-DF2": {"on_each_member's_sign": {"agree": 4, "disagree": 0, "too_close_to_tell": 1}, "on_each_pair's_order": {"agree": 9, "disagree": 0, "too_close_to_tell": 1}, "mean_difference": 0.042, "mean_absolute_difference_as_percent_of_the_mean_size": 34.2, "mean_absolute_difference_in_changes_between_members_as_percent_of_their_mean_size": 27.1}, "optB88-vdW against rev-vdW-DF2": {"on_each_member's_sign": {"agree": 4, "disagree": 0, "too_close_to_tell": 1}, "on_each_pair's_order": {"agree": 9, "disagree": 0, "too_close_to_tell": 1}, "mean_difference": 0.046, "mean_absolute_difference_as_percent_of_the_mean_size": 29.1, "mean_absolute_difference_in_changes_between_members_as_percent_of_their_mean_size": 18.6}, "RPBE against rev-vdW-DF2": {"on_each_member's_sign": {"agree": 3, "disagree": 1, "too_close_to_tell": 1}, "on_each_pair's_order": {"agree": 8, "disagree": 0, "too_close_to_tell": 2}, "mean_difference": -0.138, "mean_absolute_difference_as_percent_of_the_mean_size": 87.3, "mean_absolute_difference_in_changes_between_members_as_percent_of_their_mean_size": 38.1}}}, {"quantity": "the barrier, as the rise from the reactants to the highest of them, the top and the products, in eV", "methods_and_checks": ["Plane-wave PAW DFT. rev-vdW-DF2 made the structures and vibrations, from starts that learned potentials proposed, and r²SCAN+rVV10, optB88-vdW and RPBE are single points on those structures. optB88-vdW is close kin to rev-vdW-DF2, so their agreement shows little, and RPBE has no dispersion, so it binds large fragments too weakly. A star marks what is adsorbed. Each fragment is alone in its cell on a clean face, where a film that grows is crowded and rough. Energies are electronic, with no zero-point energy unless they say so. Against 15 barriers of small molecules on Ru, Rh, Ir and NiAl, derived from measurements (three are those of functionals that match molecular beams, one of them RPBE), the mean absolute error was 0.41 eV (46% of the mean size) in rev-vdW-DF2, 0.50 (55%) in r²SCAN+rVV10, 0.35 (39%) in optB88-vdW and 0.16 (18%) in RPBE. On average rev-vdW-DF2 put the 7 from the gas 0.56 eV (77%) too low, the 5 splittings on the surface 0.29 eV (31%) too low and the 3 recombinations 0.28 eV (22%) too high. In rev-vdW-DF2, 29 differences between them of over 0.2 eV (0.87 on average) were 58% off, and 86% had the right sign. So rev-vdW-DF2 missed our pass mark (0.2 eV and 25%, with differences under 50% off and 85% right in sign). RPBE met it. Trends between faces are barely tested. No measured case had a halogen, a precursor or a large ligand, or was on Mo or a silicide."], "members": [{"member": "Cu(111)", "rev-vdW-DF2": 0.98, "r²SCAN+rVV10": 1.04, "optB88-vdW": 1.05, "RPBE": 0.87}, {"member": "Ir(100)", "rev-vdW-DF2": 0.73, "r²SCAN+rVV10": 0.89, "optB88-vdW": 0.74, "RPBE": 0.48}, {"member": "Ir(111)", "rev-vdW-DF2": 0.69, "r²SCAN+rVV10": 0.78, "optB88-vdW": 0.71, "RPBE": 0.51}, {"member": "Rh(100)", "rev-vdW-DF2": 0.76, "r²SCAN+rVV10": 0.89, "optB88-vdW": 0.8, "RPBE": 0.54}, {"member": "Ru(10-15)", "rev-vdW-DF2": 0.73, "r²SCAN+rVV10": 0.73, "optB88-vdW": 0.82, "RPBE": 0.91}], "agreement": {"margin": 0.05, "all methods but RPBE": {"on_each_member's_sign": {"agree": 5, "disagree": 0}, "on_each_pair's_order": {"agree": 5, "disagree": 1, "too_close_to_tell": 4}}, "all methods": {"on_each_member's_sign": {"agree": 5, "disagree": 0}, "on_each_pair's_order": {"agree": 3, "disagree": 2, "too_close_to_tell": 5}}, "r²SCAN+rVV10 against rev-vdW-DF2": {"on_each_member's_sign": {"agree": 5, "disagree": 0}, "on_each_pair's_order": {"agree": 5, "disagree": 0, "too_close_to_tell": 5}, "mean_difference": 0.088, "mean_absolute_difference_as_percent_of_the_mean_size": 11.3, "mean_absolute_difference_in_changes_between_members_as_percent_of_their_mean_size": 63.9}, "optB88-vdW against rev-vdW-DF2": {"on_each_member's_sign": {"agree": 5, "disagree": 0}, "on_each_pair's_order": {"agree": 5, "disagree": 0, "too_close_to_tell": 5}, "mean_difference": 0.046, "mean_absolute_difference_as_percent_of_the_mean_size": 5.9, "mean_absolute_difference_in_changes_between_members_as_percent_of_their_mean_size": 34.4}, "RPBE against rev-vdW-DF2": {"on_each_member's_sign": {"agree": 5, "disagree": 0}, "on_each_pair's_order": {"agree": 3, "disagree": 0, "too_close_to_tell": 7}, "mean_difference": -0.116, "mean_absolute_difference_as_percent_of_the_mean_size": 24.2, "mean_absolute_difference_in_changes_between_members_as_percent_of_their_mean_size": 159.0}}}]}